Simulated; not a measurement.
{"material": "amorphous Hf₀.₆Zr₀.₄O₂ on GaAs", "family": "amorphous insulators on silicon, germanium and other cubic channels", "design": {"channel": "GaAs", "host": "Hf", "guest": "Zr", "share": 0.4, "nitrogen": 0}, "what": "one periodic stack of amorphous Hf₀.₆Zr₀.₄O₂ and GaAs(001), with two interfaces", "formula": "Ga48Hf25Zr17As40O96", "method": "A stack is periodic, with two abrupt interfaces on GaAs(001), and has no native oxide, interlayer, hydrogen or fixed charge. Both of the channel's faces end in Ga. The insulator has just enough extra anions to take the electrons of the faces' cut bonds. The insulator was melted and quenched between the faces by the learned potential PET-MAD, with every mass set to 25 u, under restraints that keep the channel whole, its back bonds free of anions, the anions apart and the film unpolarised. Then r²SCAN relaxed it for up to about eight steps at one k-point, with the channel's inner planes held, and lined up the two sides by the potentials at their atoms. The insulator's edges are medians over 6 cells of the glass alone, which PET-MAD quenched and r²SCAN relaxed. They are from PBE0 with 1/ε∞ of exact exchange, in one snapshot of PET-MAD's zero-point and 300 K vibrations. The channel's edges are HSE06's at r²SCAN's lattice, with the valence edge raised as spin–orbit coupling raises r²SCAN's. The code is our DFT code, but for the channel's lattice and spin–orbit shift and the glass's ε∞, which are VASP's.", "check_against_measurements": {"summary": "This method failed its check, against internal photoemission from one group on 12 channels and photoemission from seven groups on silicon. Between channels, a change in the insulator's conduction edge over the channel's valence edge was 0.68 eV off (root mean square), where 0.5 was allowed and predicting no change gives 0.70. A change of insulator was 0.69 eV off for electrons, against 0.64, and 0.87 for holes, against 0.92. Without silica, both were about twice as far off as predicting no change. Against internal photoemission, the conduction edges of insulators other than silica lay 0.5 eV too low on silicon, on average, and 0.5 eV too high on germanium. Barriers for holes were 0.7 eV too high on average, and Al₂O₃'s and HfO₂'s on silicon 0.9 to 2.3 eV too high. Nine of the alloy channels weren't compared, SiGe among them. The channel's gap, which the barrier for electrons subtracts, is unchecked, as are the density, the permittivity and the bonds.", "properties": {}}, "caveats": ["The potential feels no long-range field, and it sets where the ions near the interface end up, and so the interface's dipole. Melting eight pairs again in r²SCAN moved their mean barriers by up to 0.7 eV, and the standard errors leave that out.", "A stack has a gap if r²SCAN gives it over 0.3 eV at its one k-point. The others are averaged in, and the mean is unsound if they are the majority.", "By our own rule, a cell is partly crystallised if its cations' strongest Bragg peak is over half a perfect crystal's. Glassy ones have 0.15 to 0.4 of it, and some lie between.", "The hybrid's gaps of these glasses can miss those of real films by about 2 eV either way. Silica's is 9.9 eV against a measured 8.9 (Afanas'ev and Stesmans, 2000)."], "this_stack": {"electron_barrier_ev": 1.849, "hole_barrier_ev": 2.717, "r2scan_gap_at_one_k_point_ev": 1.645}, "mean_of_all_stacks": {"electron_barrier_ev": 1.793, "hole_barrier_ev": 2.772, "percent_with_a_gap": 100.0}, "partly_crystallised": false, "strongest_bragg_peak_of_the_cations": 0.277, "mean_atom_of_the_channel_faces": {"bonds_to_insulator_anions": 2.125, "bonds_to_insulator_cations": 0.0, "bonds_along_the_face": 0.0, "share_with_under_four_bonds": 0.0}, "largest_force_left_ev_angstrom": 0.052, "quench_ps": 13.8, "structure_from_learned_potential": {"lattice_angstrom": [[11.336, 0.0, 0.0], [0.0, 11.336, 0.0], [0.0, 0.0, 30.377]], "sites_fractional": [["Ga", 0.0234, 0.0259, 0.4636], ["Ga", 0.2396, 0.2324, 0.4616], ["Ga", 0.0184, 0.5287, 0.4681], ["Ga", 0.2361, 0.7278, 0.4693], ["Ga", 0.5585, 0.0039, 0.476], ["Ga", 0.7382, 0.2348, 0.4665], ["Ga", 0.5037, 0.4951, 0.454], ["Ga", 0.7245, 0.7131, 0.467], ["As", 0.1205, 0.3769, 0.4214], ["As", 0.3847, 0.1094, 0.4251], ["As", 0.1285, 0.8727, 0.4219], ["As", 0.3654, 0.6216, 0.4178], ["As", 0.6317, 0.3648, 0.4159], ["As", 0.8785, 0.1309, 0.4191], ["As", 0.6324, 0.8678, 0.4224], ["As", 0.8789, 0.6284, 0.4204], ["Ga", 0.9998, 0.2546, 0.3725], ["Ga", 0.2541, 0.9984, 0.375], ["Ga", 0.0018, 0.7563, 0.3735], ["Ga", 0.2447, 0.4958, 0.3722], ["Ga", 0.4949, 0.2409, 0.374], ["Ga", 0.7538, 0.0015, 0.3737], ["Ga", 0.4959, 0.7493, 0.3739], ["Ga", 0.7535, 0.5001, 0.3729], ["As", 0.125, 0.125, 0.3265], ["As", 0.375, 0.375, 0.3265], ["As", 0.125, 0.625, 0.3265], ["As", 0.375, 0.875, 0.3265], ["As", 0.625, 0.125, 0.3265], ["As", 0.875, 0.375, 0.3265], ["As", 0.625, 0.625, 0.3265], ["As", 0.875, 0.875, 0.3265], ["Ga", 0.0, 0.0, 0.2799], ["Ga", 0.25, 0.25, 0.2799], ["Ga", 0.0, 0.5, 0.2799], ["Ga", 0.25, 0.75, 0.2799], ["Ga", 0.5, 0.0, 0.2799], ["Ga", 0.75, 0.25, 0.2799], ["Ga", 0.5, 0.5, 0.2799], ["Ga", 0.75, 0.75, 0.2799], ["As", 0.125, 0.375, 0.2332], ["As", 0.375, 0.125, 0.2332], ["As", 0.125, 0.875, 0.2332], ["As", 0.375, 0.625, 0.2332], ["As", 0.625, 0.375, 0.2332], ["As", 0.875, 0.125, 0.2332], ["As", 0.625, 0.875, 0.2332], ["As", 0.875, 0.625, 0.2332], ["Ga", 0.0, 0.25, 0.1866], ["Ga", 0.25, 0.0, 0.1866], ["Ga", 0.0, 0.75, 0.1866], ["Ga", 0.25, 0.5, 0.1866], ["Ga", 0.5, 0.25, 0.1866], ["Ga", 0.75, 0.0, 0.1866], ["Ga", 0.5, 0.75, 0.1866], ["Ga", 0.75, 0.5, 0.1866], ["As", 0.125, 0.125, 0.1399], ["As", 0.375, 0.375, 0.1399], ["As", 0.125, 0.625, 0.1399], ["As", 0.375, 0.875, 0.1399], ["As", 0.625, 0.125, 0.1399], ["As", 0.875, 0.375, 0.1399], ["As", 0.625, 0.625, 0.1399], ["As", 0.875, 0.875, 0.1399], ["Ga", 0.9995, 0.9944, 0.0931], ["Ga", 0.2493, 0.2539, 0.0924], ["Ga", 0.999, 0.5052, 0.0924], ["Ga", 0.2567, 0.7451, 0.0903], ["Ga", 0.4971, 0.9981, 0.0929], ["Ga", 0.7547, 0.2453, 0.0941], ["Ga", 0.4996, 0.5001, 0.0924], ["Ga", 0.7569, 0.749, 0.0911], ["As", 0.1318, 0.3909, 0.0475], ["As", 0.3761, 0.1266, 0.0451], ["As", 0.1336, 0.88, 0.0469], ["As", 0.3769, 0.6113, 0.0397], ["As", 0.6429, 0.3837, 0.049], ["As", 0.8604, 0.1068, 0.0458], ["As", 0.6133, 0.86, 0.0462], ["As", 0.8926, 0.6386, 0.0401], ["Ga", 0.0139, 0.2327, 0.0188], ["Ga", 0.2423, 0.0144, 0.9948], ["Ga", 0.0441, 0.7555, 0.9899], ["Ga", 0.2339, 0.5171, 0.9823], ["Ga", 0.5185, 0.2521, 0.0086], ["Ga", 0.6941, 0.0054, 0.9981], ["Ga", 0.5322, 0.7064, 0.9934], ["Ga", 0.7571, 0.5175, 0.9985], ["O", 0.3858, 0.0193, 0.8105], ["O", 0.9801, 0.8609, 0.9449], ["O", 0.1331, 0.471, 0.7953], ["O", 0.5481, 0.0504, 0.8874], ["O", 0.7456, 0.4713, 0.5659], ["O", 0.2342, 0.9936, 0.742], ["O", 0.7133, 0.9819, 0.7669], ["Hf", 0.8626, 0.6498, 0.5726], ["O", 0.9288, 0.6974, 0.6406], ["O", 0.9925, 0.9882, 0.763], ["O", 0.7813, 0.2538, 0.5259], ["Zr", 0.8578, 0.9732, 0.9121], ["Hf", 0.6025, 0.5661, 0.5463], ["O", 0.7584, 0.8967, 0.8626], ["O", 0.6551, 0.7697, 0.7288], ["O", 0.595, 0.5872, 0.6814], ["Hf", 0.577, 0.1768, 0.6966], ["O", 0.9684, 0.9754, 0.6384], ["O", 0.2171, 0.2165, 0.8621], ["Zr", 0.6863, 0.4461, 0.64], ["O", 0.3043, 0.9908, 0.6497], ["Hf", 0.6284, 0.8335, 0.5827], ["Hf", 0.1622, 0.1999, 0.5558], ["O", 0.5434, 0.9837, 0.7051], ["O", 0.9848, 0.2936, 0.9627], ["O", 0.0147, 0.6345, 0.725], ["Zr", 0.8993, 0.3512, 0.5637], ["O", 0.2868, 0.2947, 0.5156], ["Hf", 0.8472, 0.9652, 0.8086], ["Zr", 0.3774, 0.6143, 0.6233], ["O", 0.9989, 0.1706, 0.5807], ["O", 0.498, 0.2259, 0.567], ["O", 0.6341, 0.7033, 0.8806], ["O", 0.0603, 0.1885, 0.6809], ["O", 0.4069, 0.8331, 0.7563], ["O", 0.588, 0.1111, 0.6264], ["Hf", 0.9334, 0.9683, 0.5687], ["Zr", 0.1276, 0.9259, 0.907], ["Hf", 0.036, 0.1228, 0.8461], ["Zr", 0.7549, 0.6932, 0.6752], ["Hf", 0.5281, 0.9814, 0.7732], ["O", 0.71, 0.6453, 0.6113], ["O", 0.1134, 0.9173, 0.576], ["O", 0.1652, 0.7536, 0.7772], ["O", 0.545, 0.1565, 0.7594], ["Hf", 0.3006, 0.8804, 0.6982], ["O", 0.0731, 0.2124, 0.7903], ["Hf", 0.604, 0.2028, 0.9146], ["Hf", 0.7204, 0.9427, 0.7006], ["O", 0.5836, 0.6137, 0.7885], ["Hf", 0.3604, 0.0825, 0.8717], ["O", 0.5036, 0.3258, 0.953], ["O", 0.3545, 0.4707, 0.6634], ["O", 0.5724, 0.8539, 0.8218], ["O", 0.0846, 0.3661, 0.5508], ["O", 0.6748, 0.8494, 0.6458], ["Hf", 0.8668, 0.3046, 0.9139], ["Zr", 0.5707, 0.8701, 0.8917], ["Hf", 0.0872, 0.7905, 0.624], ["O", 0.7083, 0.9214, 0.9449], ["O", 0.7818, 0.5729, 0.8468], ["O", 0.3452, 0.5611, 0.9329], ["O", 0.4474, 0.2391, 0.8799], ["O", 0.7881, 0.1457, 0.9228], ["O", 0.4876, 0.451, 0.5132], ["Zr", 0.9083, 0.1389, 0.6451], ["O", 0.3165, 0.82, 0.5075], ["Hf", 0.2145, 0.3212, 0.805], ["O", 0.3798, 0.8955, 0.8815], ["O", 0.2577, 0.0788, 0.9289], ["O", 0.9608, 0.4962, 0.6023], ["Zr", 0.2999, 0.8949, 0.5647], ["O", 0.2937, 0.0766, 0.5623], ["Hf", 0.31, 0.7334, 0.9193], ["O", 0.8213, 0.519, 0.678], ["O", 0.8651, 0.1252, 0.8341], ["Zr", 0.3956, 0.3681, 0.5611], ["Zr", 0.1773, 0.5789, 0.7506], ["Hf", 0.1363, 0.2268, 0.931], ["O", 0.5207, 0.4746, 0.5996], ["O", 0.3852, 0.7205, 0.6802], ["O", 0.6269, 0.9671, 0.534], ["O", 0.6094, 0.6011, 0.4769], ["O", 0.1793, 0.781, 0.8754], ["O", 0.1411, 0.6042, 0.6311], ["Zr", 0.4116, 0.1042, 0.6164], ["Zr", 0.4392, 0.5599, 0.8233], ["O", 0.8245, 0.3064, 0.6223], ["Zr", 0.1166, 0.1175, 0.7369], ["O", 0.5229, 0.4915, 0.8778], ["O", 0.1324, 0.8226, 0.6892], ["O", 0.8284, 0.8326, 0.5781], ["O", 0.2699, 0.2728, 0.6083], ["Hf", 0.3892, 0.3956, 0.9072], ["O", 0.7, 0.3384, 0.8891], ["O", 0.6114, 0.1509, 0.4893], ["O", 0.0321, 0.7044, 0.5644], ["O", 0.9786, 0.9398, 0.8581], ["O", 0.1363, 0.4508, 0.6996], ["O", 0.3641, 0.6958, 0.848], ["O", 0.1247, 0.1372, 0.4918], ["O", 0.4754, 0.7816, 0.9434], ["O", 0.8164, 0.463, 0.9436], ["O", 0.1496, 0.6037, 0.4952], ["Hf", 0.6564, 0.1353, 0.5598], ["O", 0.189, 0.9985, 0.8459], ["O", 0.2933, 0.523, 0.5722], ["O", 0.023, 0.0848, 0.9138], ["O", 0.7674, 0.1099, 0.6874], ["O", 0.6284, 0.3372, 0.6821], ["O", 0.87, 0.7838, 0.7917], ["O", 0.0116, 0.2891, 0.878], ["O", 0.2394, 0.3677, 0.9451], ["Hf", 0.5048, 0.6737, 0.7283], ["O", 0.9374, 0.518, 0.5214], ["Zr", 0.6883, 0.5337, 0.8994], ["Hf", 0.1156, 0.5448, 0.5629], ["Hf", 0.0032, 0.8077, 0.7448], ["O", 0.9282, 0.9689, 0.5049], ["O", 0.3337, 0.4199, 0.8403], ["O", 0.4659, 0.9292, 0.5899], ["Hf", 0.0022, 0.5383, 0.6672], ["Zr", 0.2696, 0.3298, 0.6761], ["O", 0.6051, 0.1336, 0.9783], ["O", 0.1504, 0.6506, 0.9627], ["O", 0.133, 0.1415, 0.9917], ["O", 0.2369, 0.8692, 0.957], ["O", 0.722, 0.7069, 0.5296], ["O", 0.4096, 0.2089, 0.6741], ["O", 0.267, 0.7633, 0.6073], ["O", 0.3614, 0.5734, 0.7597], ["O", 0.2513, 0.2639, 0.743], ["Hf", 0.7111, 0.7177, 0.8193], ["O", 0.505, 0.6984, 0.5761], ["Zr", 0.2878, 0.8533, 0.8185], ["O", 0.6422, 0.6035, 0.9673], ["O", 0.7986, 0.0736, 0.5902], ["O", 0.8624, 0.8312, 0.7044]]}, "structure_after_r2scan": {"lattice_angstrom": [[11.336, 0.0, 0.0], [0.0, 11.336, 0.0], [0.0, 0.0, 30.377]], "sites_fractional": [["Ga", 0.0193, 0.0253, 0.4666], ["Ga", 0.2358, 0.2329, 0.4629], ["Ga", 0.0165, 0.5277, 0.4683], ["Ga", 0.2299, 0.727, 0.4726], ["Ga", 0.5506, 0.0046, 0.4758], ["Ga", 0.7337, 0.2366, 0.4646], ["Ga", 0.4988, 0.4978, 0.4545], ["Ga", 0.7203, 0.7159, 0.4676], ["As", 0.1187, 0.3764, 0.4218], ["As", 0.3815, 0.1097, 0.4262], ["As", 0.1244, 0.8722, 0.4242], ["As", 0.3609, 0.6254, 0.4192], ["As", 0.6268, 0.368, 0.4157], ["As", 0.8769, 0.1285, 0.42], ["As", 0.6295, 0.8692, 0.4224], ["As", 0.8764, 0.6297, 0.4213], ["Ga", 0.9987, 0.2525, 0.3727], ["Ga", 0.2514, 0.9962, 0.3758], ["Ga", 0.0009, 0.7556, 0.374], ["Ga", 0.2443, 0.4961, 0.3726], ["Ga", 0.4935, 0.2402, 0.374], ["Ga", 0.7527, 0.0003, 0.3738], ["Ga", 0.495, 0.7487, 0.3741], ["Ga", 0.7531, 0.5008, 0.373], ["As", 0.125, 0.125, 0.3265], ["As", 0.375, 0.375, 0.3265], ["As", 0.125, 0.625, 0.3265], ["As", 0.375, 0.875, 0.3265], ["As", 0.625, 0.125, 0.3265], ["As", 0.875, 0.375, 0.3265], ["As", 0.625, 0.625, 0.3265], ["As", 0.875, 0.875, 0.3265], ["Ga", 0.0, 0.0, 0.2799], ["Ga", 0.25, 0.25, 0.2799], ["Ga", 0.0, 0.5, 0.2799], ["Ga", 0.25, 0.75, 0.2799], ["Ga", 0.5, 0.0, 0.2799], ["Ga", 0.75, 0.25, 0.2799], ["Ga", 0.5, 0.5, 0.2799], ["Ga", 0.75, 0.75, 0.2799], ["As", 0.125, 0.375, 0.2332], ["As", 0.375, 0.125, 0.2332], ["As", 0.125, 0.875, 0.2332], ["As", 0.375, 0.625, 0.2332], ["As", 0.625, 0.375, 0.2332], ["As", 0.875, 0.125, 0.2332], ["As", 0.625, 0.875, 0.2332], ["As", 0.875, 0.625, 0.2332], ["Ga", 0.0, 0.25, 0.1866], ["Ga", 0.25, 0.0, 0.1866], ["Ga", 0.0, 0.75, 0.1866], ["Ga", 0.25, 0.5, 0.1866], ["Ga", 0.5, 0.25, 0.1866], ["Ga", 0.75, 0.0, 0.1866], ["Ga", 0.5, 0.75, 0.1866], ["Ga", 0.75, 0.5, 0.1866], ["As", 0.125, 0.125, 0.1399], ["As", 0.375, 0.375, 0.1399], ["As", 0.125, 0.625, 0.1399], ["As", 0.375, 0.875, 0.1399], ["As", 0.625, 0.125, 0.1399], ["As", 0.875, 0.375, 0.1399], ["As", 0.625, 0.625, 0.1399], ["As", 0.875, 0.875, 0.1399], ["Ga", 0.0008, 0.9944, 0.0927], ["Ga", 0.2487, 0.2541, 0.0925], ["Ga", 0.9988, 0.5053, 0.0922], ["Ga", 0.2566, 0.7464, 0.0899], ["Ga", 0.4963, 0.9982, 0.0931], ["Ga", 0.7544, 0.2467, 0.0939], ["Ga", 0.4993, 0.5018, 0.0918], ["Ga", 0.7542, 0.7497, 0.0914], ["As", 0.1321, 0.3912, 0.0473], ["As", 0.3748, 0.1259, 0.0453], ["As", 0.1355, 0.8819, 0.0458], ["As", 0.3756, 0.6137, 0.0389], ["As", 0.6455, 0.3874, 0.0486], ["As", 0.8614, 0.1079, 0.0459], ["As", 0.61, 0.8596, 0.0469], ["As", 0.8901, 0.6407, 0.0411], ["Ga", 0.015, 0.2332, 0.018], ["Ga", 0.2441, 0.0165, 0.9923], ["Ga", 0.0386, 0.7538, 0.9915], ["Ga", 0.2287, 0.5206, 0.9823], ["Ga", 0.5195, 0.2524, 0.011], ["Ga", 0.6957, 0.0071, 0.0009], ["Ga", 0.5326, 0.7084, 0.9921], ["Ga", 0.7577, 0.5219, 0.997], ["O", 0.3967, 0.0157, 0.81], ["O", 0.982, 0.862, 0.9466], ["O", 0.1413, 0.4772, 0.7878], ["O", 0.5436, 0.0516, 0.8916], ["O", 0.7352, 0.4767, 0.5627], ["O", 0.2329, 0.9882, 0.7476], ["O", 0.7262, 0.9847, 0.76], ["Hf", 0.8552, 0.6566, 0.5737], ["O", 0.9162, 0.6967, 0.6425], ["O", 0.9905, 0.9848, 0.7647], ["O", 0.7761, 0.2595, 0.5237], ["Zr", 0.8581, 0.9806, 0.9162], ["Hf", 0.592, 0.5738, 0.546], ["O", 0.7495, 0.9319, 0.8674], ["O", 0.6584, 0.7317, 0.7373], ["O", 0.542, 0.621, 0.6728], ["Hf", 0.5744, 0.1883, 0.6974], ["O", 0.9028, 0.9967, 0.6519], ["O", 0.2138, 0.2143, 0.862], ["Zr", 0.6794, 0.4493, 0.6365], ["O", 0.3074, 0.9826, 0.6543], ["Hf", 0.6204, 0.8365, 0.5844], ["Hf", 0.1576, 0.1983, 0.5574], ["O", 0.5648, 0.9979, 0.7023], ["O", 0.9847, 0.2942, 0.9619], ["O", 0.0145, 0.6357, 0.7225], ["Zr", 0.8859, 0.3644, 0.5598], ["O", 0.2785, 0.2969, 0.5173], ["Hf", 0.836, 0.9655, 0.8108], ["Zr", 0.3796, 0.6069, 0.6322], ["O", 0.0035, 0.1607, 0.5872], ["O", 0.4863, 0.2234, 0.5658], ["O", 0.6504, 0.7096, 0.8769], ["O", 0.0643, 0.1902, 0.682], ["O", 0.4178, 0.8363, 0.7509], ["O", 0.5849, 0.1194, 0.6258], ["Hf", 0.9266, 0.9758, 0.5753], ["Zr", 0.1235, 0.9214, 0.9065], ["Hf", 0.0332, 0.1214, 0.8457], ["Zr", 0.7403, 0.7015, 0.6777], ["Hf", 0.5404, 0.985, 0.7687], ["O", 0.7023, 0.6436, 0.6122], ["O", 0.0978, 0.9156, 0.5903], ["O", 0.1735, 0.7559, 0.7706], ["O", 0.5473, 0.1609, 0.7602], ["Hf", 0.281, 0.8721, 0.7015], ["O", 0.0712, 0.2118, 0.79], ["Hf", 0.6031, 0.2042, 0.9171], ["Hf", 0.7474, 0.9701, 0.6924], ["O", 0.5679, 0.5959, 0.7893], ["Hf", 0.3625, 0.0837, 0.8709], ["O", 0.502, 0.326, 0.9556], ["O", 0.3366, 0.4623, 0.6681], ["O", 0.5924, 0.8569, 0.8174], ["O", 0.0724, 0.3645, 0.5535], ["O", 0.6709, 0.8536, 0.6482], ["Hf", 0.8674, 0.3114, 0.9134], ["Zr", 0.5781, 0.8726, 0.889], ["Hf", 0.0817, 0.7712, 0.6284], ["O", 0.7139, 0.9221, 0.9491], ["O", 0.7716, 0.5575, 0.8406], ["O", 0.3398, 0.5666, 0.9336], ["O", 0.4466, 0.2414, 0.8818], ["O", 0.7898, 0.1525, 0.9244], ["O", 0.476, 0.4577, 0.5139], ["Zr", 0.902, 0.1684, 0.6473], ["O", 0.295, 0.8167, 0.5153], ["Hf", 0.2073, 0.3256, 0.8041], ["O", 0.3849, 0.8949, 0.8791], ["O", 0.2604, 0.0777, 0.9291], ["O", 0.9454, 0.5012, 0.6025], ["Zr", 0.2921, 0.8902, 0.5728], ["O", 0.28, 0.0695, 0.5668], ["Hf", 0.3177, 0.7386, 0.9159], ["O", 0.798, 0.5247, 0.681], ["O", 0.8662, 0.1291, 0.8299], ["Zr", 0.3887, 0.3706, 0.5622], ["Zr", 0.1878, 0.5792, 0.7396], ["Hf", 0.1376, 0.2275, 0.9297], ["O", 0.5146, 0.4747, 0.5999], ["O", 0.3249, 0.6906, 0.6939], ["O", 0.6169, 0.9689, 0.5349], ["O", 0.6047, 0.6045, 0.4774], ["O", 0.1813, 0.7834, 0.8729], ["O", 0.1255, 0.5946, 0.6341], ["Zr", 0.408, 0.1046, 0.6185], ["Zr", 0.4269, 0.5518, 0.8254], ["O", 0.8132, 0.3205, 0.621], ["Zr", 0.1115, 0.1099, 0.7386], ["O", 0.5179, 0.4983, 0.8808], ["O", 0.1063, 0.843, 0.6897], ["O", 0.8215, 0.8379, 0.5815], ["O", 0.2647, 0.2704, 0.6087], ["Hf", 0.3892, 0.3969, 0.9102], ["O", 0.6961, 0.3413, 0.8916], ["O", 0.6102, 0.1499, 0.4876], ["O", 0.0283, 0.7019, 0.5659], ["O", 0.9724, 0.9413, 0.8595], ["O", 0.1133, 0.4371, 0.6969], ["O", 0.3664, 0.7011, 0.845], ["O", 0.1212, 0.1383, 0.493], ["O", 0.4825, 0.7823, 0.9408], ["O", 0.8206, 0.4726, 0.9418], ["O", 0.1465, 0.5981, 0.4975], ["Hf", 0.6482, 0.1392, 0.5582], ["O", 0.189, 0.9984, 0.8453], ["O", 0.2873, 0.5218, 0.5781], ["O", 0.0257, 0.0848, 0.9139], ["O", 0.7613, 0.1504, 0.69], ["O", 0.6068, 0.3552, 0.6803], ["O", 0.8659, 0.7831, 0.7949], ["O", 0.0107, 0.289, 0.8771], ["O", 0.2379, 0.369, 0.9463], ["Hf", 0.4865, 0.6704, 0.7328], ["O", 0.9306, 0.5191, 0.5209], ["Zr", 0.689, 0.5369, 0.8968], ["Hf", 0.1108, 0.5412, 0.5649], ["Hf", 0.9953, 0.8039, 0.7468], ["O", 0.9352, 0.9733, 0.5124], ["O", 0.3229, 0.4155, 0.8446], ["O", 0.46, 0.9299, 0.593], ["Hf", 0.9805, 0.5314, 0.6688], ["Zr", 0.2521, 0.3171, 0.6771], ["O", 0.6075, 0.1356, 0.981], ["O", 0.1357, 0.6455, 0.9647], ["O", 0.1349, 0.1438, 0.9912], ["O", 0.239, 0.8646, 0.9548], ["O", 0.7149, 0.714, 0.5307], ["O", 0.4016, 0.2052, 0.6753], ["O", 0.2655, 0.7574, 0.6163], ["O", 0.3605, 0.5565, 0.7618], ["O", 0.2484, 0.2608, 0.744], ["Hf", 0.7043, 0.7018, 0.8106], ["O", 0.4991, 0.7035, 0.5771], ["Zr", 0.2857, 0.86, 0.8167], ["O", 0.6418, 0.6056, 0.9667], ["O", 0.7931, 0.0914, 0.5884], ["O", 0.8519, 0.826, 0.7076]]}, "definitions": "The barrier for holes is the channel's valence edge less the insulator's, and that for electrons is the insulator's conduction edge less the channel's. By our own rule, the glass's valence edge passes over one filled level for every 20 anions, which in oxides usually puts it 0.2 to 0.7 eV under the highest, and with nitrogen can put it further. Its conduction edge passes over up to as many empty levels that are spread over fewer than ten atoms.", "run_times": ["r²SCAN and HSE06 on the channel's crystal in our DFT code (8 atoms): 46 s on 16 vCPUs (Intel Xeon).", "melt, quench and vibrations of the glass with PET-MAD, 6 runs (99 atoms): 1,323 to 3,395 s each on 4 vCPUs (AMD EPYC, Intel Xeon).", "r²SCAN relaxation of the glass in our DFT code, 6 runs (99 atoms): 97 to 280 s each on 16 vCPUs (AMD EPYC, Intel Xeon).", "levels of the glass in our DFT code, once with HSE06 and twice with dielectric-dependent PBE0, 6 runs (99 atoms): 339 to 911 s each on 16 vCPUs (AMD EPYC, Intel Xeon).", "melt and quench of the insulator on the channel with PET-MAD, 10 runs (226 atoms): 552 to 1,544 s each on 16 vCPUs (AMD EPYC, Intel Xeon).", "r²SCAN relaxation of the stack in our DFT code, 10 runs (226 atoms): 315 to 813 s each on 16 vCPUs (AMD EPYC, Intel Xeon)."]}